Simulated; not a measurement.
{"formula": "Mg2Ge", "space_group": "Fm-3m", "property": "point defect", "of": {"defect": "Co on Mg's site"}, "method": {"name": "r²SCAN supercell at one k-point, searched from several starting structures in PBEsol, corrected for its size, and set against HSE06's band edges", "program": "VASP 6.6.1, with our DFT code for the band edges and the permittivity, and pydefect 0.10.1 for the correction", "known_error": "Twenty-nine levels of Ti to Cu, nearly all in tetrahedral semiconductors, were 0.2 eV from measured ones on average, but both in gaps of over 3.5 eV were 0.8 too high; formation energies were 0.5 eV off for Schottky and Frenkel pairs, nearly all in halides, and a like calculation of neutral oxygen vacancies was 0.8 eV off."}, "notes": ["Aligned by the mean electrostatic potential, HSE06's valence-band top lies 0.14 eV below r²SCAN's, and its conduction-band bottom 0.05 eV below r²SCAN's, whose gap is 0.42 eV with the supercell's settings. Unless it is said below, a deep level stays put while those edges move, so its depth changes by that edge's shift.", "Where Co has a partly filled d or f shell, its levels are less sure, since r²SCAN misplaces such a shell."], "caution": "Some of these results are doubtful; see the notes after them.", "values": {"host_band_gap_eV": 0.51, "stable_charges": [0, -1], "transition_levels": [{"charges": "0/-1", "above_valence_band_eV": 0.22, "below_conduction_band_eV": 0.29}], "formation_energy_with_fermi_level_at_valence_band_top_eV": {"+2": 2.46, "+1": 1.8, "0": 1.5, "-1": 1.73, "-2": 2.88}, "formation_energy_with_fermi_level_in_mid_gap_eV": 1.47, "growth_for_these_energies": {"favours_the_defect": "most", "chemical_potentials_from_elements_at_0_K_eV": {"Co": 0.0, "Mg": -0.42}, "in_equilibrium_with": ["solid MgCoGe from the Materials Project"]}, "unpaired_electrons": {"0": 3, "-1": 2}, "capture_of_a_carrier": {"charge_before": 0, "captures": "electron", "zero_phonon_line_eV": 0.29, "relaxation_energy_eV": 0.14, "mean_phonon_energy_meV": 24, "huang_rhys_factor": 5.8, "classical_barrier_to_nonradiative_capture_eV": 0.04, "emission_peak_if_radiative_eV": null, "emission_width_at_300_K_eV": null}}, "structure": {"cell": {"a": 6.367}, "sites": [["Mg", "8c", 0.25, 0.25, 0.25], ["Ge", "4a", 0, 0, 0]], "relaxed_in": "r²SCAN", "starting_structure": "a measured one from the Crystallography Open Database"}, "ground_state": {"method": "r²SCAN", "program": "our DFT code", "energy_above_hull_meV_per_atom": 0, "magnetic_order": "none"}, "notes_on_the_results": {"notes": ["Charges from +3 to −3 were calculated, in a supercell of 48 atoms whose images lie 11.0 Å apart. There, at one mean-value k-point, away from Γ, VASP relaxed 34 defect structures with PBEsol, and then, with r²SCAN, the best at each charge that the defect held. A relaxation stops, often at its first step in the second functional, once it is predicted to gain under 4 meV more in the first or 8 meV in the second, and that gain is counted. One that runs out of steps may have up to 50 meV left. The size correction (after Kumagai and Oba) uses a static permittivity of 19.6.", "No positive state was found to be stable in the gap (though the crossing (+1/0) lies only 0.29 eV inside the valence band).", "At a charge of 0, with three unpaired electrons and 89% of the atoms' spin on one Co, it has 4 Ge at 2.68 Å and 6 Mg at 3.11 to 3.14 Å, where Mg had 4 Ge at 2.76 Å and 6 Mg at 3.18 Å. At a charge of −1, with two unpaired electrons and 97% of the atoms' spin on one Co, it has 4 Ge at 2.65 to 2.80 Å and 6 Mg at 3.06 to 3.09 Å, where Mg had 4 Ge at 2.76 Å and 6 Mg at 3.18 Å.", "At a charge of 0 the defect can capture an electron from the conduction-band bottom, which frees 0.29 eV. The atoms then move, by 1.5 amu^½ Å in mass-weighted distance, and give 0.14 eV to phonons, so the emission peaks at 0.15 eV. Of that relaxation, 0.05 eV is the correction for the cell's size, mostly for the ions' polarisation beyond it. The motion and its forces are only those within the cell. By the forces that set off that motion, the phonons' mean energy is 24 meV, and so the Huang–Rhys factor is 5.8. That makes the band 0.14 eV wide at half its height in the cold, and 0.21 eV at 300 K. The two states' parabolas cross 0.04 eV up, which is the classical barrier to capture without light. Any error in HSE06's gap passes into these energies. Stiff modes rule the phonons' mean energy, so the Huang–Rhys factor is a lower bound. This isn't the light of a transition within Co's own d or f shells, which wasn't calculated. By these energies so much of what the capture frees goes to phonons that it would hardly give light, so its peak and width are only for information. In our tests in GaN, this method's emission peaks were 0.15 to 0.9 eV too low.", "With the Fermi level at the valence-band top, the formation energy is 5.13 eV at a charge of −3. By these runs that charge is never stable, and in a larger cell the defect may not keep it.", "At a charge of +2 and −2, where it isn't stable, the last carriers may be the band's own, which only so small a cell holds near the defect. Only the nearest neighbours are listed, so longer bonds may be left out.", "The remaining notes are on the crystal's structure and ground state.", "In r²SCAN, a gap as narrow as this crystal's is often half the real one, or less."]}, "run_times": {"this_property": ["Our DFT code, r²SCAN single point (3 atoms, 5×5×5 k-mesh): 3 s on 4 vCPUs (Intel Xeon).", "Our DFT code, HSE06 single point with band energies (3 atoms, 6×6×6 k-mesh, bands at 1 k-point): 9 s on 16 vCPUs (Intel Xeon).", "Our DFT code, r²SCAN single point with band energies (3 atoms, 7×7×7 k-mesh, bands at 4 k-points): 4 s on 4 vCPUs (Intel Xeon).", "Our DFT code, r²SCAN DFPT Γ-point phonons, permittivity and Born charges with their ground state (3 atoms, 6×6×6 k-mesh, 9×9×9 k-mesh for the density and further k-points of its own for the field's response): 27 s on 4 vCPUs (Intel Xeon).", "pydefect, finite-size charge corrections, 40 runs: 1 to 3 s each on 4 vCPUs (AMD EPYC), summing to 73 s.", "Its runs, timed or not, include those on the perfect crystal, and any on an element, but not those behind its hull of competing phases."]}}